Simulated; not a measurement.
{"formula": "SrCaY2Se4", "space_group": "P2/m", "property": "Bader charges", "method": {"name": "r²SCAN+rVV10, with Bader's analysis of the density", "program": "our DFT code", "known_error": "In our tests on over 100 crystals, our DFT code's and VASP's mean charges of an element differed by 0.01 e in the median, and by about 0.3 e at most, in perchlorates, where our DFT code's match a calculation with all the electrons."}, "notes": ["A Bader charge is not an oxidation state: in a salt it's usually smaller, and in an alloy it also counts how the atoms share the space.", "Our own script averages the atoms' charges, and gives any maximum of the density on a bond between two like atoms of a non-metal or metalloid to those atoms.", "Electrons between the atoms, as in an electride, count as an atom's unless the density has a maximum there."], "structure": {"cell": {"a": 7.159, "b": 4.131, "c": 7.292, "beta": 109.16}, "sites": [["Sr", "1a", 0, 0, 0], ["Ca", "1e", 0.5, 0.5, 0], ["Y", "1f", 0, 0.5, 0.5], ["Y", "1g", 0.5, 0, 0.5], ["Se", "2m", 0.2528, 0, 0.7413], ["Se", "2n", 0.2601, 0.5, 0.2633]], "relaxed_in": "r²SCAN+rVV10", "starting_structure": "a calculated one from the Alexandria database"}, "values": {"mean_charges_e": {"Sr": 1.4, "Ca": 1.43, "Y": 1.76, "Se": -1.59}, "mean_basin_volumes_Å3": {"Sr": 18.3, "Ca": 14.1, "Y": 16.3, "Se": 34.7}}, "ground_state": {"method": "r²SCAN+rVV10", "program": "our DFT code", "energy_above_hull_meV_per_atom": 28, "magnetic_order": "none"}, "run_times": {"this_property": ["Our DFT code, r²SCAN+rVV10 single point with Bader charges (8 atoms, 420 k-points): 15 s on 16 vCPUs (AMD EPYC)."]}}